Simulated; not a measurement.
{"film": "amorphous InGaZnO₄ (cooled at 3 K/ps)", "defect": "one H in an oxygen vacancy", "method": "Plane-wave PAW DFT in VASP 6.6.1, with the potentials In_d, Ga_d_GW, Zn, O and H, at 450 eV, in a periodic amorphous cell of about 72 metal atoms, made self-consistent at the one k-point (¼, ¼, ¼). Each run begins with a rough one in PBEsol, which in a charged cell gives a BRMIX warning, as it starts from neutral atoms. Every run is a single point at a structure that r²SCAN relaxed in our DFT code, in a cell that a learned potential had quenched. A defect's structure is a minimum from a search about one site. It needn't be the lowest there, nor its charge the stable one. The cell has one defect for about 100 O, and a uniform background cancels any charge. Its O are matched to the perfect film's by the least movement, which also names any vacant site, and a distance from the defect is from the nearest of that site and its H. r²SCAN and LAK are meta-GGAs, and HSE06 is a screened hybrid. A quadrupole coupling, as NMR sees it, is C_Q = eQV_zz/h, where V_zz is the largest principal value in size of the electric field gradient at the nucleus, with the atoms at rest and no spin. η is that tensor's asymmetry, from 0 to 1, and near 1 the sign of C_Q means little. Q is 2.85783 for ²H, −25.58 for ¹⁷O, 772 for ¹¹⁵In, 107 for ⁷¹Ga and 122 for ⁶⁷Zn, in mb (Pyykkö, Mol. Phys. 116, 1328, 2018), the last good to 8%. The cores are frozen, so their polarisation is left out. The atoms described are any H, any hydroxyl's O, the nearest metal to any H on metal and, where electrons are trapped, the nearby metal or pair of metals whose spheres gain most s electrons in r²SCAN. Beside an H, those must also match the metals that hold the electrons in our DFT code. If that leaves no O or no metal, the most changed one is added, which is that within 4 Å whose 1s level the defect moves most, up or down. In, Ga and Zn count as bonded to O within 2.65, 2.35 and 2.5 Å, and to H within 2.45, 2.2 and 2.25, and H to O within 1.3.", "film's_making": "The film is modelled by 8 cubic, periodic and stoichiometric cells of 168 atoms, with no surface and no hydrogen of their own. A learned potential cooled each from a melt, at 3 K/ps from 1,900 to 700 K, at no pressure. r²SCAN relaxed the cells to zero pressure, though a cube keeps a shear stress of about 1 GPa, and aged them: it put a vacancy (neutral, and +2) or a proton at each O, or a hydride beside each metal atom, relaxed, undid that and relaxed again, and kept any form that was over 0.04 eV lower with no O–O or metal–metal bond. A wider search can still find lower ones. A sputtered or ALD film isn't made so, and its structure may differ.", "known_errors": "Against PySCF's r²SCAN with all electrons in 11 small molecules, the gradients at In, Ga and Zn were on average 10 to 12% too small with the usual potentials, and 2 to 4% with semicore ones, which free the next s and p shells. With either they were about 4% too small at O, and 3% too large at H. In four cells of amorphous InGaZnO₄, semicore potentials raised In's by 10%, Ga's by 9% and Zn's by 4%. No value here is corrected for that. In five defects' cells with the usual potentials, a cutoff of 600 eV or four k-points moved an element's in r²SCAN by under 1% on average. No larger cell was tried, and no second code has repeated a film.", "lab_check": "Against seven measured couplings of Zn, Ga and O in crystalline oxides and hydroxides, r²SCAN's median miss was 20%, which misses our bar of 15%, LAK's 20% and HSE06's 18%. r²SCAN's were 20 to 26% too small at three Ga, 43% at the one Zn, and up to 17% too large at three O. With semicore potentials, which we tried afterwards, its median miss was 18%. We found none at In or H, or in a film.", "series": "Quadrupole couplings: single H atoms in oxygen vacancies in amorphous InGaZnO₄ (cooled at 3 K/ps)", "cell": {"name": "cell 8, site 156", "atoms_with_no_defect": "In24 Ga24 Zn24 O96", "side_Å": 12.8, "film's_density_g/cm³": 5.88}, "charge": "+1", "hydrogen_is": "H on metal", "metals_about_the_vacant_site_in_the_perfect_film": "In3Zn", "atoms_within_4_Å_of_the_defect_or_described_below,_by_their_numbers_in_this_cell,_xyz_in_Å": "the vacant site: -0.41 -0.07 -0.08; H 167: 0.00 0.00 0.00; Zn 69: 0.32 1.54 0.76; In 18: 0.50 -1.85 -0.18; In 21: -2.44 -0.76 1.55; O 143: -1.68 -2.46 0.29; O 101: 0.86 -1.15 -2.34; O 126: 1.74 0.77 2.01; O 85: -3.20 0.09 -0.32; O 83: -0.99 0.30 2.74; O 114: 0.96 -1.98 1.95; O 131: -1.35 2.49 1.11; O 118: -1.17 2.19 -1.86; Ga 35: 0.69 -0.45 2.97; O 84: 1.65 1.37 -2.24; In 2: -0.18 0.69 -3.08; Ga 36: 2.57 -0.25 -1.80; O 134: 2.74 -1.65 -0.50; In 9: -2.76 2.24 -0.48; O 103: 1.01 3.32 0.19; Ga 32: -3.31 -0.48 -2.09; O 112: -1.98 -0.29 -3.33; Ga 43: 1.65 3.05 -1.50; O 160: 0.63 -3.80 -0.95", "nuclei": [{"nucleus": "²H of atom 167", "is": "an H on metal", "neighbours_(and_how_many_O_each_metal_has)": "Zn at 1.75 Å (3 O), In at 1.92 Å (5 O); nearest O at 2.75 and 2.77 Å", "C_Q_MHz": {"r²SCAN": 0.059, "LAK": 0.06, "HSE06": 0.062}, "η": {"r²SCAN": 0.07, "LAK": 0.07, "HSE06": 0.07}}, {"nucleus": "¹⁷O of atom 143", "is": "the most changed O within 4 Å", "neighbours_(and_how_many_O_each_metal_has)": "Ga at 1.94 Å (5 O), Zn at 2.06 Å (4 O), In at 2.25 Å (5 O), In at 2.31 Å (5 O)", "from_the_defect_Å": 2.73, "in_the_perfect_film": "Ga at 1.91 Å (5 O), Zn at 2.01 Å (4 O), In at 2.26 Å (6 O), In at 2.35 Å (6 O)", "moved_from_there_Å": 0.11, "in_the_perfect_film_in_r²SCAN": {"C_Q_MHz": -2.85, "η": 0.33}, "C_Q_MHz": {"r²SCAN": -2.95, "LAK": -2.84, "HSE06": -3.08}, "η": {"r²SCAN": 0.63, "LAK": 0.62, "HSE06": 0.63}}, {"nucleus": "⁶⁷Zn of atom 69", "is": "the nearest metal to an H on metal", "neighbours": "O at 1.95, 2.00 and 2.05 Å; H at 1.75 Å; nearest metal Ga at 2.94 Å", "from_the_defect_Å": 1.75, "in_the_perfect_film": "O at 1.97, 1.98, 2.01 and 2.07 Å; nearest metal Ga at 2.94 Å", "moved_from_there_Å": 0.07, "in_the_perfect_film_in_r²SCAN": {"C_Q_MHz": 24.8, "η": 0.3}, "C_Q_MHz": {"r²SCAN": 23.1, "LAK": 23.6, "HSE06": 23.5}, "η": {"r²SCAN": 0.58, "LAK": 0.58, "HSE06": 0.61}}], "other_atoms_within_4_Å": {"columns": "the atom (and its neighbours), its distance from the defect in Å, C_Q in MHz in the perfect film in r²SCAN, the same here in r²SCAN, LAK and HSE06, and η here in r²SCAN", "rows": ["In 18 (5 O and 1 H, was 6 O) 1.92 -225 -188 -188 -196 0.44", "In 21 (5 O, was 6 O) 2.69 -130 -130 -130 -136 0.49", "O 101 (In2Ga2) 2.75 -1.77 -1.44 -1.40 -1.49 0.20", "O 126 (Ga2Zn) 2.77 2.55 2.75 2.52 2.87 0.74", "O 85 (In3Ga) 2.80 -3.19 -3.90 -3.71 -4.03 0.10", "O 83 (In2Ga) 2.90 5.71 5.87 5.60 6.05 0.37", "O 114 (In2Ga) 2.94 5.45 5.48 5.11 5.72 0.10", "O 131 (In2Zn2) 2.97 -2.55 2.28 2.14 -2.44 0.95", "O 118 (In3) 2.97 2.96 3.76 3.48 3.98 0.37", "Ga 35 (4 O) 3.09 9.7 7.4 7.5 7.8 0.88", "O 84 (InGa2) 3.10 -3.97 4.26 4.01 4.42 0.72", "In 2 (6 O, was 5 O) 3.10 384 260 257 272 0.83", "Ga 36 (5 O) 3.15 12.0 15.6 15.7 16.1 0.19", "O 134 (In2GaZn) 3.24 1.41 1.56 1.41 1.71 0.51", "In 9 (6 O) 3.32 -241 -199 -198 -212 0.34", "O 103 (GaZn3) 3.48 3.05 3.22 3.08 3.34 0.62", "Ga 32 (4 O) 3.55 8.6 -11.0 -11.0 -11.6 0.80", "O 112 (InGaZn) 3.61 5.63 5.38 5.01 5.59 0.70", "Ga 43 (4 O) 3.78 11.9 -12.8 -12.8 -13.3 0.74", "O 160 (In2GaZn) 3.96 4.49 4.57 4.32 4.79 0.56"]}, "run_times": ["r²SCAN ground state, with core levels and field gradients, in VASP, 2 runs (168 atoms): 459 to 799 s each on 16 vCPUs (AMD EPYC).", "LAK ground state, with core levels and field gradients, in VASP (168 atoms): 844 s on 16 vCPUs (Intel Xeon).", "HSE06 ground state, with core levels and field gradients, in VASP (168 atoms): 3,720 s on 16 vCPUs (AMD EPYC)."]}